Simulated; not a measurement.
{"formula": "NiHCl4", "space_group": "P-1", "property": "refractive index and optical absorption", "method": {"name": "r²SCAN+U+rVV10 by independent particles, moved to HSE06's gap, without excitons, local fields, phonons or spin–orbit coupling", "program": "dft", "known_error": "We have no test on magnets, and in our tests on 54 other crystals with direct gaps over 1.2 eV, it missed the refractive index measured below the gap by 3% on average."}, "notes": ["In a magnet one shift for all transitions is crude, and those within an ion's own shell, which colour many such crystals, are missing. Local fields would lower the index and the absorption most for light polarised perpendicular to its layers. In our tests on four layered semiconductors, that index less the one within the layers was 0.2 to 0.6 too high, so a large birefringence may be half the real one, and a small one many times too small or of the wrong sign.", "The onsets share the error of HSE06's gap. In our tests on 44 magnetic insulators of 3d metals, HSE06 missed the measured gap, mostly an edge of absorption, by 0.7 eV on average, and was usually too wide.", "The remaining notes are on the crystal's structure and ground state.", "In our tests on five chlorides and bromides, the gap in r²SCAN with a U was up to 1.5 eV too narrow.", "r²SCAN+U+rVV10 can choose the wrong magnetic order, or give one to a crystal that really has none."], "caution": "The crystal's structure or ground state is in some doubt; see the notes after the results.", "values": {"refractive_index_at_long_wavelengths": 1.91, "electronic_permittivity": 3.68, "refractive_index_at_589_nm": 2.0, "refractive_index_at_589_nm_by_polarisation": {"at 36° from b": 1.77, "at 40° from a": 1.81, "nearly perpendicular to the ab plane": 2.43}, "birefringence_at_long_wavelengths": 0.476, "birefringence_at_589_nm": 0.658, "abbe_number": 10, "onset_of_direct_absorption_at_1_per_μm_eV": 3.04, "onset_above_band_gap_eV": 0.09, "onset_of_direct_absorption_at_10_per_μm_eV": 3.46, "direct_absorption_at_589_nm_per_μm": 0, "efficiency_of_an_ideal_solar_cell_0.5_μm_thick_by_direct_absorption_percent": 3.8}, "structure": {"cell": {"a": 6.272, "b": 6.183, "c": 7.192, "alpha": 108.72, "beta": 100.01, "gamma": 94.22}, "sites": [["Ni", "2i", 0.2341, 0.4381, 0.4052], ["H", "2i", 0.2009, 0.9316, 0.1852], ["Cl", "2i", -0.0019, 0.5848, 0.152], ["Cl", "2i", 0.0889, 0.7724, 0.5747], ["Cl", "2i", 0.2977, 0.0922, 0.1364], ["Cl", "2i", 0.4681, 0.3636, 0.6573]], "relaxed_in": "r²SCAN+U+rVV10 (U = 2.4 eV on Ni)", "starting_structure": "a calculated one from the Alexandria database"}, "ground_state": {"method": "r²SCAN+U+rVV10", "program": "dft", "energy_above_hull_meV_per_atom": 78, "magnetic_order": "antiferromagnetic"}, "notes_on_the_results": {"notes": ["Every transition is moved up by 0.94 eV, which makes the least direct gap 3.00 eV, as in HSE06. The band gap in HSE06 is 2.95 eV, and without phonons nothing is absorbed between the two.", "The transition across r²SCAN+U+rVV10's least direct gap is weak: its Kane energy 2|p|²/m is 0.02 eV, as a mean over polarisations. The first transition at that point whose mean Kane energy is 1 eV or more lies 0.84 eV higher.", "Some polarisation reaches 1 per μm at 3.01 eV, and at 4.29 eV all of them do, a spread of 1.28 eV. The first polarisation lies at 28° from a and the last at 47° from a, 57° apart.", "Up to 10 eV, the mean ε₂, smoothed by 0.1 eV, has 6 peaks, of which the lowest in energy and the most prominent are 6.5 at 3.6 eV, 1.7 at 5.5 eV, 1.2 at 7.6 eV and 3.7 at 9.3 eV.", "The mean indices, the absorption, its onsets and the efficiency are from n and k averaged over the three principal polarisations, whose permittivities are the eigenvalues of the complex tensor. The electronic permittivity is the mean of those eigenvalues in the static limit, and so needn't be the mean index squared.", "Sunlight (AM1.5G) offers 2.2 mA/cm² above the band gap of 2.95 eV, of which a film 500 nm thick on a mirror, with no reflection at its front, absorbs 1.6 by direct transitions. With only the radiative loss of a perfect absorber with that gap, a film's efficiency would be 3.8%.", "The remaining notes are on the crystal's structure and ground state.", "The crystal's relaxation moved far from the starting structure."]}, "run_times": {"this_property": ["HSE06 single point with band energies (24 atoms, 16 k-points, bands at 7 k-points, spin-polarised): 50 s on 32 vCPUs (Intel Xeon).", "r²SCAN+U+rVV10 single point with independent-particle optics (24 atoms, 108 k-points, 211 bands, k·p interpolation between the k-points, spin-polarised): 4.1 min on 16 vCPUs (Intel Xeon).", "r²SCAN+U+rVV10 single point with independent-particle optics (24 atoms, 108 k-points, 1 k-point for the optics, 60 empty bands, spin-polarised): 2.0 min on 16 vCPUs (Intel Xeon).", "Together these used 2.1 vCPU-hours."]}}